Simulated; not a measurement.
{"formula": "K2ReI6", "space_group": "P2_1/c", "property": "altermagnetism and spin splitting", "method": {"name": "r²SCAN+rVV10", "program": "dft", "known_error": "Its classing of a given order agreed with a second analysis for all 137 antiferromagnets in our tests, and r²SCAN overstated the largest splitting by 40% in the one metal that we set against photoemission (Yang et al., arXiv:2405.12575)."}, "notes": ["The remaining notes are on the crystal's structure and ground state.", "Without a U, the gap in r²SCAN+rVV10 of a compound with moments on an open d shell can be several times too narrow.", "With spin–orbit coupling a gap in r²SCAN+rVV10 is usually too narrow, so it needn't be nearer the real one than the gap without.", "The magnetic orders were compared without spin–orbit coupling, which is strong on Re, and can change which is lowest.", "r²SCAN+rVV10 can choose the wrong magnetic order, or give one to a crystal that really has none."], "caution": "The crystal's structure or ground state is in some doubt; see the notes after the results.", "structure": {"cell": {"a": 7.733, "b": 7.987, "c": 13.521, "beta": 124.38}, "sites": [["K", "4e", 0.2763, 0.0705, 0.7504], ["Re", "2a", 0, 0, 0], ["I", "4e", 0.1691, 0.5001, 0.7405], ["I", "4e", 0.2215, 0.7146, 0.0296], ["I", "4e", 0.3247, 0.1932, 0.0365]], "relaxed_in": "r²SCAN+rVV10", "starting_structure": "a measured one from the Crystallography Open Database"}, "values": {"is_altermagnet": true, "largest_spin_moment_within_a_sphere_μB": 2.12, "wave_type": "d", "mean_splitting_in_the_top_1_eV_of_filled_states_eV": 0.016, "mean_splitting_in_the_bottom_1_eV_of_empty_states_eV": 0.005, "largest_splitting_in_those_filled_states_eV": 0.093, "is_clearly_below_other_sorts_of_order": true, "best_other_order_less_best_altermagnet_meV_per_magnetic_atom": 0.9}, "ground_state": {"method": "r²SCAN+rVV10", "program": "dft", "energy_above_hull_meV_per_atom": 0, "magnetic_order": "antiferromagnetic"}, "notes_on_the_results": {"notes": ["In the calculated order, spins are parallel out to 7.73 Å, and opposed in all of the Re–Re pairs at 7.85 Å and in all at 7.90 Å. The real crystal's pattern can be another.", "It is an altermagnet, of d-wave type. No translation or inversion takes one spin's atoms to the other's, but a twofold screw rotation does. So the two spins' bands are split, with a sign that changes across two surfaces through Γ. Of the orders that were searched, the best that isn't an altermagnet lies 0.9 meV per Re higher. That compares the best order of each sort on the structure and k-points of the search's rougher runs, and so leaves out what each gains by relaxing. An order that alternates from cell to cell is no altermagnet. For each of the 7 distinct ways to double the cell, the one that is most like this order was also run, with no atom moved from this order's own relaxed structure. The lowest of those, which alternates across the (110) planes, lies 0.9 meV per Re higher. The energy that is given for the best other order counts the lowest of the doubled cells too.", "The splittings leave out spin–orbit coupling, and are between each band and the same band of the other spin at its k-point. A mean splitting is over a mesh of 251 k-points that is skewed to keep off the planes where symmetry allows no splitting. The largest splitting found in the top 1 eV of the filled states is 0.093 eV, between −0.96 and −0.86 eV from the valence top, at a point near k = (0.49, 0.39, −0.15). Bands are paired in order of energy, which understates a splitting where they cross. Here k is in the reciprocal axes of the conventional cell. Spin–orbit coupling can quench or turn the moments of Re, so the real order is unsure.", "The remaining notes are on the crystal's structure and ground state.", "The crystal's relaxation began in space group Pc with 18 atoms in the primitive cell, and ended within 0.03 Å of the higher symmetry of space group P2_1/c.", "The ground state's band edges weren't searched for again with spin–orbit coupling, so its gap with that may be too wide."]}, "run_times": {"this_property": ["r²SCAN+rVV10 single point with band energies (18 atoms, 60 k-points, bands at 125 k-points, spin-polarised): 2.0 min on 16 vCPUs (AMD EPYC).", "r²SCAN+rVV10 single point, 8 runs (spin-polarised): from 30 s to 65 s (both of those: 36 atoms, 16 k-points) on 16 vCPUs, summing to 5.3 min.", "Together these used 1.9 vCPU-hours."]}}